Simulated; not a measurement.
{"formula": "C16H8Cl2N6NiO4", "space_group": "P-1", "property": "refractive index and optical absorption", "method": {"name": "r²SCAN+rVV10 by independent particles, moved to HSE06's gap, without excitons, local fields, phonons or spin–orbit coupling", "program": "dft", "known_error": "We have no test on magnets, and in our tests on 54 other crystals with direct gaps over 1.2 eV, it missed the refractive index measured below the gap by 3% on average."}, "notes": ["In a magnet one shift for all transitions is crude, and those within an ion's own shell, which colour many such crystals, are missing. Local fields would lower the index and the absorption most for light polarised perpendicular to its layers. In our tests on four layered semiconductors, that index less the one within the layers was 0.2 to 0.6 too high, so a large birefringence may be half the real one, and a small one many times too small or of the wrong sign.", "The onsets share the error of HSE06's gap. In our tests on 44 magnetic insulators of 3d metals, HSE06 missed the measured gap, mostly an edge of absorption, by 0.7 eV on average, and was usually too wide.", "Coordinates of k are in the reciprocal axes of the conventional cell.", "The remaining notes are on the crystal's structure and ground state.", "Without a U, the gap in r²SCAN+rVV10 of a compound with moments on an open d shell can be several times too narrow.", "r²SCAN+rVV10 can choose the wrong magnetic order, or give one to a crystal that really has none."], "caution": "Some of these results are doubtful; see the notes after them.", "values": {"refractive_index_at_long_wavelengths": 1.98, "electronic_permittivity": 3.91, "refractive_index_at_589_nm": 2.1, "refractive_index_at_589_nm_by_polarisation": {"at 28° from a": 1.68, "at 28° from b": 2.19, "at 8° from c": 2.37}, "birefringence_at_long_wavelengths": 0.545, "birefringence_at_589_nm": 0.695, "abbe_number": null, "onset_of_direct_absorption_at_1_per_μm_eV": 2.15, "onset_above_band_gap_eV": 0.35, "onset_of_direct_absorption_at_10_per_μm_eV": 3.58, "direct_absorption_at_589_nm_per_μm": 0.51, "efficiency_of_an_ideal_solar_cell_0.5_μm_thick_by_direct_absorption_percent": 11.3}, "structure": {"cell": {"a": 3.531, "b": 6.153, "c": 17.35, "alpha": 90.42, "beta": 98.35, "gamma": 91.9}, "sites": [["Ni", "1a", 0, 0, 0], ["C", "2i", -0.016, 0.0361, 0.8266], ["C", "2i", 0.0622, 0.9474, 0.5765], ["C", "2i", 0.0952, 0.9365, 0.6625], ["C", "2i", 0.093, 0.8543, 0.4471], ["C", "2i", 0.0944, 0.8213, 0.236], ["C", "2i", 0.1607, 0.7937, 0.5246], ["C", "2i", 0.1775, 0.7363, 0.3771], ["C", "2i", 0.212, 0.6306, 0.2045], ["O", "2i", 0.2288, 0.7955, 0.705], ["O", "2i", 0.331, 0.5642, 0.3737], ["N", "2i", 0.0586, 0.8688, 0.3134], ["N", "2i", 0.0784, 0.8669, 0.1082], ["N", "2i", 0.1968, 0.6673, 0.1278], ["H", "2i", 0.0871, 0.874, 0.8277], ["H", "2i", 0.2857, 0.6414, 0.5441], ["H", "2i", 0.2742, 0.5659, 0.0865], ["H", "2i", 0.3054, 0.4796, 0.2307], ["Cl", "2i", 0.5423, 0.2475, 0.0401]], "relaxed_in": "r²SCAN+rVV10", "starting_structure": "a measured one from the Crystallography Open Database"}, "ground_state": {"method": "r²SCAN+rVV10", "program": "dft", "energy_above_hull_meV_per_atom": 230, "magnetic_order": "ferromagnetic", "kind_of_order_is_decided_in_this_method": false}, "notes_on_the_results": {"notes": ["Every transition is moved up by 0.92 eV, which makes the least direct gap 1.84 eV, as in HSE06. The band gap in HSE06 is 1.80 eV, and without phonons nothing is absorbed between the two.", "The transition across r²SCAN+rVV10's least direct gap, at the zone-boundary point k = (0, 0.5, 0), is forbidden or nearly so: its Kane energy 2|p|²/m is under 0.01 eV. The first transition at that point whose mean Kane energy is 1 eV or more lies 1.76 eV higher.", "Direct absorption that is under 1 per μm, but can still matter in a thick piece, begins at the least direct gap of 1.84 eV.", "Some polarisation reaches 1 per μm at 2.10 eV, and at 3.59 eV all of them do, a spread of 1.49 eV. The first polarisation lies at 19° from c and the last at 32° from b, 86° apart. In between, the strongest absorption falls back to 1.1 per μm, at 2.32 eV.", "Up to 9 eV, the mean ε₂, smoothed, has 5 peaks, of which the lowest in energy and the most prominent are 5.0 at 3.9 eV, 3.6 at 4.6 eV, 3.0 at 5.4 eV and 3.4 at 6.9 eV.", "Light of 589 nm lies above the direct gap, so the index there is the real part of a complex one, which we haven't tested and which can change fast with the wavelength. The mean index rises by 0.0644 from 656 to 486 nm, for an Abbe number of 17.1, which doesn't count, since the crystal absorbs at or near those wavelengths.", "Sunlight (AM1.5G) offers 19.7 mA/cm² above the band gap of 1.80 eV, of which a film 500 nm thick on a mirror, with no reflection at its front, absorbs 8.3. With only the radiative loss of a perfect absorber with that gap, a film's efficiency would be 11.3%.", "The remaining notes are on the crystal's structure and ground state.", "The crystal's relaxation moved far from the starting structure.", "Its volume ends 6% smaller than in the measured structure from which it began. The calculation leaves out thermal and zero-point expansion.", "The magnetic order is undecided, since the lowest states are too close to rank with confidence."]}, "run_times": {"this_property": ["HSE06 single point with band energies (37 atoms, 18 k-points, bands at 7 k-points, spin-polarised): 76 s on 16 vCPUs (AMD EPYC).", "r²SCAN+rVV10 single point with independent-particle optics, 2 runs (37 atoms, 120 k-points, spin-polarised): 1.7 min (1 k-point for the optics, 50 empty bands) and 27 min (96 empty bands) on 16 vCPUs (AMD EPYC).", "Together these used 8.0 vCPU-hours."]}}